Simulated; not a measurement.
{"title": "SiCl₃CH₃(g) → SiCl₂CH₃* + Cl*, at an atom of a step's edge and a top atom bonded to it (bare C and bare Si) on otherwise H-covered 4H-SiC(0001) with bilayer steps", "sort": "dissociative adsorption", "process": "epitaxy on 4H-SiC from the vapour, or its doping, pretreatment or contamination", "equation": "SiCl₃CH₃(g) → SiCl₂CH₃* + Cl*", "surface": "H-covered 4H-SiC(0001) with bilayer steps: the face that ends in Si, with a strip of the top bilayer, four zigzag chains wide, that runs along ⟨11-20⟩ and repeats every eight. The slab is two atomic layers thinner between the strips. The site is at the edge that ends in atoms with one dangling bond each. At the other edge, a top atom of Si is bonded to the lower terrace, and one of C bears two H. The terraces are far narrower than an off-axis wafer's, and only one of the polytype's two sorts of bilayer is on top. Each dangling bond bears H, except at the reacting site. The site is an atom of a step's edge and a top atom bonded to it (C and Si), which are bare. What it costs to uncover a site isn't counted. In the equation, * marks a group on the surface.", "molecules": ["methyltrichlorosilane"], "series": [{"series": "dissociative adsorption, as the reaction changes (crystal: 4H-SiC; face: (0001) with bilayer steps; cover of the other sites: H; at an atom of a step's edge and a top atom bonded to it (bare C and bare Si))", "what_changes": "the reaction", "here": "SiCl₃CH₃(g) → SiCl₂CH₃* + Cl*"}, {"series": "dissociative adsorption, as the site changes (reaction: SiCl₃CH₃(g) → SiCl₂CH₃* + Cl*; crystal: 4H-SiC; face: (0001) with bilayer steps; cover of the other sites: H)", "what_changes": "the site", "here": "at an atom of a step's edge and a top atom bonded to it (bare C and bare Si)"}, {"series": "dissociative adsorption, as the face changes (reaction: SiCl₃CH₃(g) → SiCl₂CH₃* + Cl*; crystal: 4H-SiC; cover of the other sites: H; site: an atom of a step's edge and a top atom bonded to it)", "what_changes": "the face", "here": "(0001) with bilayer steps, at an atom of a step's edge and a top atom bonded to it (bare C and bare Si)"}], "method": {"slab": "The slab has 6 atomic layers, and was built at the bulk's r²SCAN+rVV10 lattice constants. Its lowest two layers are held, as is the underside's ending of H. The top's reconstruction and cover were chosen, and weren't tested against others. For this record DFT relaxed all but the 96 held atoms of the slab's 222 (Si₈₀C₈₀H₆₂), in a periodic cell of 12.30 by 21.30 Å at 90° (2.62 nm²) that is 25 Å high.", "dft": "Plane-wave PAW DFT in our DFT code, with a cutoff of 510 eV (around which the plane waves fade out), the single k-point (0.25, 0.25), Gaussian smearing of 0.02 eV and a dipole correction. Each gas is one molecule in a box, at the same cutoff. Structures were converged on r²SCAN+rVV10's own forces, to 0.03 eV/Å unless a doubt says otherwise, by our optimiser, in which a learned potential only chooses the next point. Each energy is then a single point with a search for lower electronic states, magnetic ones included. The values in HSE06-D3(BJ), rev-vdW-DF2, RPBE and ωB97M-V are such single points on r²SCAN+rVV10's structures, and not those methods' own minima or saddles. RPBE has no dispersion term, so can put a state that dispersion binds, as it does a large adsorbed molecule, far too high.", "search": "Paths were searched with the potential PET-MAD (PET-MAD-S 1.6, learned from r²SCAN without spin), with D3(BJ) added. From 2 choices of reacting atoms it relaxed 108 poses with the bonds half made, tried to climb from 16 of them to saddles, and drove the bonds from 10 other starts, and found 6 paths, repeats included. The choices were of these sorts: SiCl₂CH₃ goes to the C atom and Cl to the Si atom; SiCl₂CH₃ goes to the Si atom and Cl to the C atom. 2 of the lowest paths were then tried in DFT. The record gives one that runs downhill from the gas if there is one, and otherwise the lowest, preferring those without side reactions. Each saddle has a negative curvature in DFT, and was followed down on both sides. A lower path, or another reaction altogether, may exist. Any barrier between the gas and the path's start wasn't searched for in DFT.", "zero_point_terms": "They are harmonic, from the vibrations of 18 atoms at and around the reacting bonds, with all the others held. Each is for r²SCAN+rVV10's own states, and needn't suit a method whose value is between others.", "warnings": "The optimiser's points go through the program's interface for dynamics, which can warn of a trajectory's energy whenever the search jumps to an unrelated structure. A real change of electronic state at a given structure shows against its single point, and is then listed as a doubt."}, "known_errors": ["This sort of step missed our check against measurements. Against 3 measured activation energies of hydrides' and HCl's sticking on Si(001) and Ge(001), with zero-point terms added and the lowest of our mechanisms for each, r²SCAN+rVV10 was off by 0.33 eV on average (98% of their mean size), and too low in each. On the same structures the error was 0.26 eV (77%) in HSE06-D3(BJ), 0.21 eV (62%) in rev-vdW-DF2, 0.19 eV (57%) in RPBE. An apparent activation energy of sticking is only a rough measure of the saddle's energy from the gas.", "In 94 random steps of this kind, a second search with two to four times the tries found a path more than 0.1 eV lower, or one with no barrier, in 6, where barriers averaged 1.0 eV. Six slower ones hadn't ended, and neither search can find a mechanism that wasn't among its routes.", "On our structures, mostly of non-metals, VASP's single points repeated 133 of r²SCAN+rVV10's barriers to 0.008 eV on average (1% of their mean size), and 159 reaction energies to 0.012 eV (1%). A finer k-mesh moved such values by under 0.01 eV on average (under 1%), and by 0.17 eV at most.", "Energies are electronic ones, extrapolated to no smearing, with no zero-point, thermal or entropy terms and no spin–orbit coupling. They hold for this slab and coverage, and the slab's size wasn't varied for this case."], "reacting_bonds": {"site_and_mechanism": "SiCl₂CH₃ goes to the C atom and Cl to the Si atom", "bonds_to_form": ["Si223–C30", "Cl228–Si15"], "bonds_to_break": ["Si223–Cl228"]}, "outcome": "One saddle was found on the path.", "values": [{"quantity": "barrier", "definition": "The energy of the saddle less that of the path's start.", "eV": {"r²SCAN+rVV10": 0.38, "HSE06-D3(BJ)": 0.3, "rev-vdW-DF2": 0.34, "RPBE": 0.63, "ωB97M-V": 0.41}, "agreement": "The slab's 4 methods with dispersion span 0.11 eV, or 29% of r²SCAN+rVV10's value.", "zero_point_term_to_add_eV": {"r²SCAN+rVV10": 0.0}}, {"quantity": "saddle's energy from the gas", "definition": "The energy of the saddle less that of the reactants apart. It's negative where the saddle lies below the gas's level.", "eV": {"r²SCAN+rVV10": -0.34, "HSE06-D3(BJ)": -0.61, "rev-vdW-DF2": -0.34, "RPBE": 0.78, "ωB97M-V": -0.45}, "agreement": "The slab's 4 methods with dispersion agree on the sign, and span 0.27 eV, or 79% of r²SCAN+rVV10's value. RPBE, without dispersion, has the opposite sign to r²SCAN+rVV10.", "zero_point_term_to_add_eV": {"r²SCAN+rVV10": 0.03}}, {"quantity": "reverse barrier", "definition": "The energy of the saddle less that of the path's end.", "eV": {"r²SCAN+rVV10": 1.62, "HSE06-D3(BJ)": 1.71, "rev-vdW-DF2": 1.53, "RPBE": 1.26, "ωB97M-V": 1.78}, "agreement": "The slab's 4 methods with dispersion span 0.25 eV, or 15% of r²SCAN+rVV10's value.", "zero_point_term_to_add_eV": {"r²SCAN+rVV10": -0.04}}, {"quantity": "largest rise", "definition": "Each method's own largest rise from one state to a later one, between the reactants and the products, among the states that it calculated. In r²SCAN+rVV10 it's from the path's start to the saddle.", "eV": {"r²SCAN+rVV10": 0.38, "HSE06-D3(BJ)": 0.3, "rev-vdW-DF2": 0.34, "RPBE": 0.78, "ωB97M-V": 0.41}, "agreement": "The slab's 4 methods with dispersion span 0.11 eV, or 29% of r²SCAN+rVV10's value.", "zero_point_term_to_add_eV": {"r²SCAN+rVV10": 0.0}}, {"quantity": "adsorption energy", "definition": "The energy of the path's start less that of the reactants apart. It's negative where the gas binds, before it reacts. Only places near the reacting sites were searched.", "eV": {"r²SCAN+rVV10": -0.73, "HSE06-D3(BJ)": -0.91, "rev-vdW-DF2": -0.68, "RPBE": 0.15, "ωB97M-V": -0.85}, "agreement": "The slab's 4 methods with dispersion agree on the sign, and span 0.23 eV, or 32% of r²SCAN+rVV10's value. RPBE, without dispersion, has the opposite sign to r²SCAN+rVV10.", "zero_point_term_to_add_eV": {"r²SCAN+rVV10": 0.03}}, {"quantity": "reaction energy", "definition": "The energy of the path's end less that of the reactants apart. It's negative where the step releases energy. The product is the minimum in which this path ends, and may not be the lowest.", "eV": {"r²SCAN+rVV10": -1.96, "HSE06-D3(BJ)": -2.32, "rev-vdW-DF2": -1.87, "RPBE": -0.48, "ωB97M-V": -2.23}, "agreement": "The slab's 4 methods with dispersion agree on the sign, and span 0.45 eV, or 23% of r²SCAN+rVV10's value. RPBE, without dispersion, has the same sign as r²SCAN+rVV10.", "zero_point_term_to_add_eV": {"r²SCAN+rVV10": 0.07}}], "rate_constants": {"about": "log₁₀ of rates in s⁻¹ over one saddle at one site, by harmonic transition-state theory. Each takes its method's energies, and r²SCAN+rVV10's quantum vibrations of the atoms that the zero-point terms cover, with those under 50 cm⁻¹ raised to that. The spread is that of the methods with dispersion. It isn't the whole error, since tunnelling, other paths, anharmonic motion and the other atoms' entropy are left out. None is given where a barrier is too low for the theory, or from a molecule that the method binds by under 3kT. They haven't been checked against measurements, and aren't rates of growth or etching.", "tables": [{"of": "From the gas over the saddle. It's for a free site and an ideal gas at 1 Torr, and holds while adsorbed molecules mostly desorb again. None is given where they would mostly fill the site.", "rates": [{"celsius": 1100, "log10_per_second": {"r²SCAN+rVV10": 1.3, "HSE06-D3(BJ)": 2.3, "rev-vdW-DF2": 1.3, "RPBE": -2.8, "ωB97M-V": 1.7}, "spread_in_decades": 1.0}, {"celsius": 1350, "log10_per_second": {"r²SCAN+rVV10": 1.3, "HSE06-D3(BJ)": 2.1, "rev-vdW-DF2": 1.3, "RPBE": -2.2, "ωB97M-V": 1.6}, "spread_in_decades": 0.8}, {"celsius": 1600, "log10_per_second": {"r²SCAN+rVV10": 1.3, "HSE06-D3(BJ)": 2.0, "rev-vdW-DF2": 1.3, "RPBE": -1.8, "ωB97M-V": 1.5}, "spread_in_decades": 0.7}]}, {"of": "From the path's start over the saddle. The molecule can desorb instead, so this doesn't rank gases by how readily they react.", "rates": [{"celsius": 1100, "log10_per_second": {"r²SCAN+rVV10": 10.5, "HSE06-D3(BJ)": 10.8, "rev-vdW-DF2": 10.6, "RPBE": null, "ωB97M-V": 10.4}, "spread_in_decades": 0.4}, {"celsius": 1350, "log10_per_second": {"r²SCAN+rVV10": 10.7, "HSE06-D3(BJ)": 10.9, "rev-vdW-DF2": 10.8, "RPBE": null, "ωB97M-V": 10.6}, "spread_in_decades": 0.3}, {"celsius": 1600, "log10_per_second": {"r²SCAN+rVV10": 10.8, "HSE06-D3(BJ)": 11.1, "rev-vdW-DF2": 10.9, "RPBE": null, "ωB97M-V": 10.8}, "spread_in_decades": 0.3}]}, {"of": "Backwards from the path's end over the saddle.", "rates": [{"celsius": 1100, "log10_per_second": {"r²SCAN+rVV10": 7.6, "HSE06-D3(BJ)": 7.3, "rev-vdW-DF2": 8.0, "RPBE": 9.0, "ωB97M-V": 7.0}, "spread_in_decades": 1.0}, {"celsius": 1350, "log10_per_second": {"r²SCAN+rVV10": 8.5, "HSE06-D3(BJ)": 8.3, "rev-vdW-DF2": 8.8, "RPBE": 9.7, "ωB97M-V": 8.0}, "spread_in_decades": 0.8}, {"celsius": 1600, "log10_per_second": {"r²SCAN+rVV10": 9.2, "HSE06-D3(BJ)": 9.0, "rev-vdW-DF2": 9.5, "RPBE": 10.2, "ωB97M-V": 8.8}, "spread_in_decades": 0.7}]}]}, "states": {"about": "All of these are r²SCAN+rVV10's, unless a key names another method. An atom's number is its place in the cell, and a bonded neighbour is any atom within about 1.3 times the sum of the covalent radii, which at a saddle can be a mere contact. Energies count from the surface before the step, with any arriving gas far away. An imaginary wavenumber is from DFT's curvature along a direction that the optimiser's model gave, so its size is a lower limit. Stiff vibrations are the harmonic ones above 1300 cm⁻¹, of the atoms around the reacting bonds alone. Bader's charges are left out where their basins were doubtful, and on a slab with covalent bonds between like atoms, where their signs can mislead. Löwdin's are on another scale, and are too positive by the electrons that their orbitals miss, as their mean shows. A slab's gap and edges are those of the whole thin slab at its k-points, surface states and underside included, so they aren't the material's own. Those points omit Γ, so they can overstate even the slab's gap, and serve only to compare states. Where a molecule has no bound empty level, its LUMO is a state of its box. The dipole is the whole cell's, and is positive where its positive end is on top.", "in_order": [{"state": "the surface before the step", "is": "a minimum", "stiff_vibrations_per_cm": [2166, 3039], "bonded_neighbours_Å": {"Si15": "C30 1.73, C31 1.83, C27 1.84", "C30": "Si15 1.73, Si14 1.83, Si46 1.84"}, "loewdin_charges_e": {"Si15": 1.16, "C30": -1.04, "mean of all atoms": 0.04}, "gap_eV": {"r²SCAN+rVV10": 2.05, "HSE06-D3(BJ)": 2.69}, "band_edges_from_the_vacuum_eV": {"r²SCAN+rVV10": {"highest_filled": -5.47, "lowest_empty": -3.43}, "HSE06-D3(BJ)": {"highest_filled": -5.84, "lowest_empty": -3.14}}, "dipole_e_Å": -2.35}, {"state": "the arriving gas", "is": "a molecule of SiCH₃Cl₃", "lengths_Å": {"Si223–Cl228": 2.04}, "stiff_vibrations_per_cm": [1442, 1444, 3042, 3129, 3130], "bonded_neighbours_Å": {"Si223": "C224 1.84, Cl228 2.04, Cl230 2.04, Cl229 2.04", "Cl228": "Si223 2.04"}, "loewdin_charges_e": {"Si223": 1.22, "Cl228": -0.23, "mean of all atoms": 0.05}, "homo_lumo_gap_eV": {"r²SCAN+rVV10": 7.47, "HSE06-D3(BJ)": 8.01}}, {"state": "the path's start", "is": "a minimum", "energy_eV": -0.73, "lengths_Å": {"Si223–C30": 3.95, "Cl228–Si15": 2.54, "Si223–Cl228": 2.12}, "stiff_vibrations_per_cm": [1422, 1446, 2134, 2992, 3046, 3093, 3125], "bonded_neighbours_Å": {"Si15": "C30 1.75, C31 1.84, C27 1.86, Cl228 2.54", "C30": "Si15 1.75, Si14 1.82, Si46 1.83", "Si223": "C224 1.82, Cl230 2.03, Cl229 2.03, Cl228 2.12", "Cl228": "Si223 2.12, Si15 2.54"}, "loewdin_charges_e": {"Si15": 1.12, "C30": -1.09, "Si223": 1.21, "Cl228": -0.12, "mean of all atoms": 0.04}, "gap_eV": {"r²SCAN+rVV10": 2.59, "HSE06-D3(BJ)": 3.2}, "dipole_e_Å": -1.98}, {"state": "the saddle", "is": "a saddle", "energy_eV": -0.34, "lengths_Å": {"Si223–C30": 2.81, "Cl228–Si15": 2.21, "Si223–Cl228": 2.3}, "angles_deg": {"Cl228–Si223–C30": 72, "Si223–Cl228–Si15": 92}, "imaginary_wavenumber_per_cm": 97, "stiff_vibrations_per_cm": [1425, 1450, 2121, 3029, 3034, 3121, 3167], "bonded_neighbours_Å": {"Si15": "C30 1.79, C31 1.85, C27 1.86, Cl228 2.21", "C30": "Si15 1.79, Si14 1.84, Si46 1.88", "Si223": "C224 1.85, Cl229 2.04, Cl230 2.09, Cl228 2.30", "Cl228": "Si15 2.21, Si223 2.30"}, "loewdin_charges_e": {"Si15": 1.12, "C30": -1.04, "Si223": 1.14, "Cl228": -0.06, "mean of all atoms": 0.04}, "gap_eV": {"r²SCAN+rVV10": 2.67, "HSE06-D3(BJ)": 3.3}, "dipole_e_Å": -2.41}, {"state": "the path's end", "is": "a minimum", "energy_eV": -1.96, "lengths_Å": {"Si223–C30": 1.97, "Cl228–Si15": 2.07, "Si223–Cl228": 3.41}, "stiff_vibrations_per_cm": [1446, 1455, 2271, 3034, 3050, 3115, 3164], "bonded_neighbours_Å": {"Si15": "C31 1.86, C27 1.87, C30 1.91, Cl228 2.07", "C30": "Si15 1.91, Si14 1.93, Si223 1.97, Si46 2.03", "Si223": "C224 1.86, C30 1.97, Cl230 2.08, Cl229 2.09", "Cl228": "Si15 2.07"}, "loewdin_charges_e": {"Si15": 1.11, "C30": -0.96, "Si223": 1.12, "Cl228": -0.24, "mean of all atoms": 0.04}, "gap_eV": {"r²SCAN+rVV10": 3.36, "HSE06-D3(BJ)": 3.98}, "dipole_e_Å": -2.71}]}, "structures": {"about": "Positions in Å of the reacting groups and the atoms that hold them, with the vacuum along +z. The slab is periodic in its plane, so two bonded atoms may be printed a cell apart. The minima and saddles are r²SCAN+rVV10's.", "the path's start": "Si14 3.11 8.80 12.72; Si15 6.09 8.82 12.50; C27 6.16 7.00 12.16; C30 4.60 9.66 12.11; C31 7.69 9.64 12.11; Si46 4.61 9.76 10.29; Si223 5.92 10.86 15.64; C224 4.39 11.58 14.97; H225 4.35 12.64 15.23; H226 4.39 11.46 13.88; H227 3.52 11.07 15.38; Cl228 6.15 8.84 15.04; Cl229 7.58 11.84 14.99; Cl230 5.95 10.75 17.66", "the saddle": "Si14 3.10 8.78 12.73; Si15 6.11 8.78 12.58; C27 6.16 6.98 12.13; C30 4.62 9.68 12.20; C31 7.69 9.62 12.11; Si46 4.61 9.78 10.32; Si223 4.89 10.89 14.72; C224 3.25 11.68 14.42; H225 3.24 12.56 15.07; H226 3.13 11.98 13.38; H227 2.44 11.02 14.73; Cl228 6.00 8.87 14.79; Cl229 6.44 12.17 14.35; Cl230 4.79 10.76 16.80", "the path's end": "Si14 3.05 8.72 12.79; Si15 6.18 8.74 12.78; C27 6.15 6.99 12.12; C30 4.62 9.76 12.36; C31 7.70 9.60 12.12; Si46 4.62 9.80 10.34; Si223 4.63 11.23 13.68; C224 3.82 12.90 13.62; H225 4.08 13.30 14.60; H226 4.20 13.57 12.86; H227 2.73 12.85 13.55; Cl228 6.34 8.51 14.84; Cl229 6.55 11.81 14.26; Cl230 3.79 10.57 15.46"}, "run_times": ["relaxations with the learned potential PET-MAD and D3(BJ) (222 atoms): 56 s on 8 vCPUs (AMD EPYC).", "search for the step's paths with the learned potential PET-MAD and D3(BJ) (230 atoms): 5,216 s on 16 vCPUs (AMD EPYC).", "r²SCAN+rVV10 relaxation in our DFT code, with the learned potential PET-MAD choosing the steps, 4 runs (222 to 230 atoms): 102 to 278 s each on 16 vCPUs (AMD EPYC, Intel Xeon).", "r²SCAN+rVV10 single point in our DFT code, with a search for lower electronic states, 7 runs (222 to 230 atoms): 154 to 461 s each on 16 vCPUs (AMD EPYC, AMD EPYC 9755, Intel Xeon).", "r²SCAN+rVV10 relaxation of a molecule in our DFT code, with the learned potential PET-MAD choosing the steps (8 atoms): 47 s on 8 vCPUs (Intel Xeon).", "r²SCAN+rVV10 single point of a molecule in our DFT code, with a search for lower electronic states (8 atoms): 38 s on 8 vCPUs (Intel Xeon).", "r²SCAN+rVV10 search for saddles and their ends in our DFT code, with the learned potential PET-MAD choosing the steps (230 atoms): 2,527 s on 16 vCPUs (Intel Xeon).", "rev-vdW-DF2 single point of a molecule in our DFT code, with a search for lower electronic states (8 atoms): 15 s on 8 vCPUs (AMD EPYC).", "RPBE single point of a molecule in our DFT code, with a search for lower electronic states (8 atoms): 8 s on 8 vCPUs (AMD EPYC).", "HSE06-D3(BJ) single point of a molecule in our DFT code, with a search for lower electronic states (8 atoms): 18 s on 8 vCPUs (AMD EPYC).", "ωB97M-V single point of a molecule in our DFT code, with a search for lower electronic states (8 atoms): 179 s on 8 vCPUs (AMD EPYC 9755).", "rev-vdW-DF2 single point in our DFT code, with a search for lower electronic states (222 atoms): 166 s on 16 vCPUs (AMD EPYC).", "RPBE single point in our DFT code, with a search for lower electronic states (222 atoms): 123 s on 16 vCPUs (AMD EPYC).", "HSE06-D3(BJ) single point in our DFT code, with a search for lower electronic states (222 atoms): 24 s on one H200.", "ωB97M-V single point in our DFT code, with a search for lower electronic states (222 atoms): 98 s on one H200.", "rev-vdW-DF2 single points on 3 structures in our DFT code, with a search for lower electronic states (230 atoms): 363 s on 16 vCPUs (AMD EPYC).", "RPBE single points on 3 structures in our DFT code, with a search for lower electronic states (230 atoms): 353 s on 16 vCPUs (Intel Xeon).", "HSE06-D3(BJ) single points on 3 structures in our DFT code, with a search for lower electronic states (230 atoms): 5,007 s on 16 vCPUs (Intel Xeon).", "a run of our DFT code that needed more memory (230 atoms): 2,609 s on 16 vCPUs (Intel Xeon).", "ωB97M-V single points on 3 structures in our DFT code, with a search for lower electronic states (230 atoms): 11,673 s on 32 vCPUs (AMD EPYC 9755).", "r²SCAN+rVV10 force constants by finite differences in our DFT code, 4 runs (222 to 230 atoms): 1,311 to 4,647 s each on 16 vCPUs (AMD EPYC, AMD EPYC 9755).", "r²SCAN+rVV10 force constants by finite differences in our DFT code (8 atoms): 116 s on 8 vCPUs (AMD EPYC)."]}